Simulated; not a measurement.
{"series": "Ti(N(CH3)2)2Cl2* → Ti(N(CH3)2)2Cl* + Cl*, on the clean faces of conductors", "what_changes": "the face", "about": "These values are gathered from the members' own records, and the series may have further members that aren't given here. A pair of members is compared in the methods that have both. The methods disagree on it if two put it in opposite orders, each by more than any stated margin, and it's otherwise too close to tell if one is within that margin. Signs are counted likewise. A percentage is null where the mean size is within the margin. Agreement between methods doesn't show that they're right.", "quantities": [{"quantity": "the reaction's energy, in eV", "methods_and_checks": ["Plane-wave PAW DFT. rev-vdW-DF2 made the structures and vibrations, from starts that learned potentials proposed, and r²SCAN+rVV10, optB88-vdW and RPBE are single points on those structures. optB88-vdW is close kin to rev-vdW-DF2, so their agreement shows little, and RPBE has no dispersion, so it binds large fragments too weakly. A star marks what is adsorbed. Each fragment is alone in its cell on a clean face, where a film that grows is crowded and rough. Energies are electronic, with no zero-point energy unless they say so. Against 9 binding energies of H, O and small molecules on Ru, Rh and Ir, derived from measurements, the mean absolute error was 0.33 eV (29% of the mean size) in rev-vdW-DF2, 0.49 (43%) in r²SCAN+rVV10, 0.33 (29%) in optB88-vdW and 0.29 (25%) in RPBE. In rev-vdW-DF2, all of them were too strong. RPBE's error is mostly that of NH₃ and two alkanes, which it binds too weakly or not at all. In rev-vdW-DF2, 7 differences between them of over 0.2 eV (0.61 on average) were 25% off, and 100% had the right sign. So rev-vdW-DF2 missed our pass mark (0.2 eV and 25%, with differences under 50% off and 85% right in sign). Trends between faces are barely tested. No measured case had a halogen, a precursor or a large ligand, or was on Mo or a compound. In all 26 whole reactions that were checked against tabulated enthalpies (of metal halides, carbonyls and RuO₄), all four methods put the way from the gaseous precursor to the film too far uphill, by a mean 1.6 to 1.9 eV a molecule (47% to 57% of the mean size). Their spread doesn't show this error, and how it's shared among the steps is unknown."], "members": [{"member": "Al₃Ti(110)", "rev-vdW-DF2": 0.16, "r²SCAN+rVV10": 0.16, "optB88-vdW": 0.15, "RPBE": -0.15}, {"member": "C49-TiSi₂(021)", "rev-vdW-DF2": -0.4, "r²SCAN+rVV10": -0.47, "optB88-vdW": -0.37, "RPBE": -0.34}, {"member": "C54-TiSi₂(111)", "rev-vdW-DF2": 0.47, "r²SCAN+rVV10": 0.56, "optB88-vdW": 0.56, "RPBE": 0.3}, {"member": "C54-TiSi₂(131)", "rev-vdW-DF2": -0.9, "r²SCAN+rVV10": -0.91, "optB88-vdW": -0.98, "RPBE": -1.3}, {"member": "TiN(100)", "rev-vdW-DF2": 0.94, "r²SCAN+rVV10": 0.99, "optB88-vdW": 0.94, "RPBE": 0.57}, {"member": "Ti₅Si₃(0001)", "note": "Ti(N(CH3)2)2Cl2* has no spin in r²SCAN+rVV10, which would make the slab a stronger magnet. Its energy includes rev-vdW-DF2's change with spin less the clean slab's, of 0.00 eV. Ti(N(CH3)2)2Cl* has no spin in r²SCAN+rVV10, which would make the slab a stronger magnet. Its energy includes rev-vdW-DF2's change with spin less the clean slab's, of -0.04 eV. Ti(N(CH3)2)2Cl* had the program's warning on its electronic state: unconfirmed state. Cl* has no spin in r²SCAN+rVV10, which would make the slab a stronger magnet. Its energy includes rev-vdW-DF2's change with spin less the clean slab's, of -0.03 eV. Cl* had the program's warning on its electronic state: unconfirmed state.", "rev-vdW-DF2": -1.39, "r²SCAN+rVV10": -1.36, "optB88-vdW": -1.29, "RPBE": -1.27}, {"member": "γ-TiAl(110)", "rev-vdW-DF2": 0.26, "r²SCAN+rVV10": 0.3, "optB88-vdW": 0.26, "RPBE": 0.0}], "agreement": {"margin": 0.05, "all methods but RPBE": {"on_each_member's_sign": {"agree": 7, "disagree": 0}, "on_each_pair's_order": {"agree": 21, "disagree": 0}}, "all methods": {"on_each_member's_sign": {"agree": 5, "disagree": 1, "too_close_to_tell": 1}, "on_each_pair's_order": {"agree": 20, "disagree": 0, "too_close_to_tell": 1}}, "r²SCAN+rVV10 against rev-vdW-DF2": {"on_each_member's_sign": {"agree": 7, "disagree": 0}, "on_each_pair's_order": {"agree": 21, "disagree": 0}, "mean_difference": 0.0186, "mean_absolute_difference_as_percent_of_the_mean_size": 6.4, "mean_absolute_difference_in_changes_between_members_as_percent_of_their_mean_size": 6.2}, "optB88-vdW against rev-vdW-DF2": {"on_each_member's_sign": {"agree": 7, "disagree": 0}, "on_each_pair's_order": {"agree": 21, "disagree": 0}, "mean_difference": 0.0186, "mean_absolute_difference_as_percent_of_the_mean_size": 6.9, "mean_absolute_difference_in_changes_between_members_as_percent_of_their_mean_size": 7.4}, "RPBE against rev-vdW-DF2": {"on_each_member's_sign": {"agree": 5, "disagree": 1, "too_close_to_tell": 1}, "on_each_pair's_order": {"agree": 20, "disagree": 0, "too_close_to_tell": 1}, "mean_difference": -0.19, "mean_absolute_difference_as_percent_of_the_mean_size": 37.4, "mean_absolute_difference_in_changes_between_members_as_percent_of_their_mean_size": 24.6}}}, {"quantity": "the barrier, as the rise from the reactants to the highest of them, the top and the products, in eV", "methods_and_checks": ["Plane-wave PAW DFT. rev-vdW-DF2 made the structures and vibrations, from starts that learned potentials proposed, and r²SCAN+rVV10, optB88-vdW and RPBE are single points on those structures. optB88-vdW is close kin to rev-vdW-DF2, so their agreement shows little, and RPBE has no dispersion, so it binds large fragments too weakly. A star marks what is adsorbed. Each fragment is alone in its cell on a clean face, where a film that grows is crowded and rough. Energies are electronic, with no zero-point energy unless they say so. Against 15 barriers of small molecules on Ru, Rh, Ir and NiAl, derived from measurements (three are those of functionals that match molecular beams, one of them RPBE), the mean absolute error was 0.41 eV (46% of the mean size) in rev-vdW-DF2, 0.50 (55%) in r²SCAN+rVV10, 0.35 (39%) in optB88-vdW and 0.16 (18%) in RPBE. On average rev-vdW-DF2 put the 7 from the gas 0.56 eV (77%) too low, the 5 splittings on the surface 0.29 eV (31%) too low and the 3 recombinations 0.28 eV (22%) too high. In rev-vdW-DF2, 29 differences between them of over 0.2 eV (0.87 on average) were 58% off, and 86% had the right sign. So rev-vdW-DF2 missed our pass mark (0.2 eV and 25%, with differences under 50% off and 85% right in sign). RPBE met it. Trends between faces are barely tested. No measured case had a halogen, a precursor or a large ligand, or was on Mo or a silicide. In all 26 whole reactions that were checked against tabulated enthalpies (of metal halides, carbonyls and RuO₄), all four methods put the way from the gaseous precursor to the film too far uphill, by a mean 1.6 to 1.9 eV a molecule (47% to 57% of the mean size). Their spread doesn't show this error, and how it's shared among the steps is unknown."], "members": [{"member": "Al₃Ti(110)", "note": "The top has a moment in r²SCAN+rVV10 that differs from rev-vdW-DF2's by over 2 μB, so that energy may include the slab's own magnetism.", "rev-vdW-DF2": 0.53, "r²SCAN+rVV10": 0.5, "optB88-vdW": 0.52, "RPBE": 0.4}, {"member": "C49-TiSi₂(021)", "note": "On the lowest proposed path DFT found no saddle, and its start relaxed straight to the products.", "r²SCAN+rVV10": 0.03, "RPBE": 0.27}, {"member": "C54-TiSi₂(111)", "rev-vdW-DF2": 0.85, "r²SCAN+rVV10": 0.95, "optB88-vdW": 0.89, "RPBE": 0.91}, {"member": "C54-TiSi₂(131)", "note": "On a rigid slab the saddle has no imaginary mode, so its lowest one is left out of the rates. On PET-MAD the molecule broke as it landed in 18 of 112 tries, so it probably also has a faster way to split than this one.", "rev-vdW-DF2": 0.52, "r²SCAN+rVV10": 0.64, "optB88-vdW": 0.49, "RPBE": 0.33}, {"member": "TiN(100)", "rev-vdW-DF2": 1.12, "r²SCAN+rVV10": 1.18, "optB88-vdW": 1.12, "RPBE": 1.03}, {"member": "Ti₅Si₃(0001)", "note": "Ti(N(CH3)2)2Cl2* has no spin in r²SCAN+rVV10, which would make the slab a stronger magnet. Its energy includes rev-vdW-DF2's change with spin less the clean slab's, of 0.00 eV. Ti(N(CH3)2)2Cl* has no spin in r²SCAN+rVV10, which would make the slab a stronger magnet. Its energy includes rev-vdW-DF2's change with spin less the clean slab's, of -0.04 eV. Ti(N(CH3)2)2Cl* had the program's warning on its electronic state: unconfirmed state. Cl* has no spin in r²SCAN+rVV10, which would make the slab a stronger magnet. Its energy includes rev-vdW-DF2's change with spin less the clean slab's, of -0.03 eV. Cl* had the program's warning on its electronic state: unconfirmed state. The top has no spin in r²SCAN+rVV10, which would make the slab a stronger magnet. Its energy includes rev-vdW-DF2's change with spin less the clean slab's, of -0.01 eV. The top had the program's warning on its electronic state: unconfirmed state. On PET-MAD the molecule broke as it landed in 26 of 112 tries, so it probably also has a faster way to split than this one.", "rev-vdW-DF2": 0.47, "r²SCAN+rVV10": 0.58, "optB88-vdW": 0.54, "RPBE": 0.59}, {"member": "γ-TiAl(110)", "rev-vdW-DF2": 0.56, "r²SCAN+rVV10": 0.64, "optB88-vdW": 0.56, "RPBE": 0.47}]}]}